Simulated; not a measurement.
{"formula": "LaTc2C2", "space_group": "Fddd", "property": "plasma frequency and Fermi velocity", "method": {"name": "r²SCAN", "program": "The DFT code and BoltzTraP2 26.3.1", "known_error": "In our tests on 28 metals, its plasma frequencies missed the measured ones by 13% in the median and were mostly too high, most of all in the magnets Fe and FeSn, at 1.7 and 2.6 times the measured."}, "notes": ["BoltzTraP2 interpolated the bands from 619 irreducible k-points. The sums over the Fermi surface are at 300 K, without spin–orbit coupling. The plasma frequency is Drude's, unscreened. All electrons are taken to have one mean free path λ, which isn't calculated. Correlations that make electrons heavier are left out."], "values": {"plasma_frequency_eV": 2.59, "rms_fermi_velocity_1e5_m_per_s": 3.04, "resistivity_times_mean_free_path_1e-16_ohm_m2": 24.3, "lowest_plasma_frequency_eV": 2.2, "highest_plasma_frequency_eV": 3.2, "resistivity_times_mean_free_path_along_best_axis_1e-16_ohm_m2": 17.5, "resistivity_times_mean_free_path_along_worst_axis_1e-16_ohm_m2": 31.4}, "structure": {"origin_choice": 2, "cell": {"a": 6.659, "b": 8.972, "c": 9.668}, "sites": [["La", "8a", 0.125, 0.125, 0.125], ["Tc", "16g", 0.125, 0.125, 0.4859], ["C", "16f", 0.125, 0.4405, 0.125]], "relaxed_in": "r²SCAN", "starting_structure": "a calculated one, made by putting other elements into a structure from the Materials Project or the Crystallography Open Database and relaxing it with the learned potential PET-OMat"}, "ground_state": {"method": "r²SCAN", "program": "dft", "energy_above_hull_meV_per_atom": 21, "magnetic_order": "none"}, "notes_on_the_results": {"notes": ["The plasma frequency is 3.20 eV along b, 2.25 along a and 2.20 along c, with a root mean square of 2.59. On their own k-mesh, these sums have 0.40 states per eV and atom at the Fermi level.", "The resistivity times λ is 17.5 × 10⁻¹⁶ Ω m² along b, 28.7 along a and 31.4 along c, with a harmonic mean of 24.3."]}, "run_times": {"this_property": ["r²SCAN single point with band energies, 5 runs (10 atoms, 7×7×7 k-mesh): from 12 s (bands at 106 k-points) to 23 s (bands at 320 k-points) on 16 vCPUs (Intel Xeon), summing to 89 s.", "BoltzTraP2, band interpolation and Boltzmann transport, 3 runs (10 atoms, 6 bands): from 3 s (106 irreducible k-points) to 4 s (619 irreducible k-points) on 4 vCPUs (AMD EPYC), summing to 10 s.", "Together these used 24 vCPU-minutes."]}}